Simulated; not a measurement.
{"formula": "BiGaIr2S6", "space_group": "P2_1/m", "property": "point defect", "of": {"defect": "S vacancy", "site": ["S", "2e", 0.0499, 0.25, 0.7963]}, "method": {"name": "HSE06 supercell at one k-point, with the atoms held where r²SCAN left them after a search in PBEsol, and corrected for its size", "program": "VASP 6.6.1, with our DFT code for the band gap and the permittivities, and pydefect 0.10.1 for the correction", "known_error": "Seven anion vacancies' levels were 0.5 eV from measured ones on average."}, "caution": "Some of these results are doubtful; see the notes after them.", "values": {"host_band_gap_eV": 1.65, "stable_charges": [1, 0, -2], "further_charges_may_be_stable": true, "transition_levels": [{"charges": "+1/0", "above_valence_band_eV": 0.09, "below_conduction_band_eV": 1.55}, {"charges": "0/-2", "above_valence_band_eV": 0.89, "below_conduction_band_eV": 0.75}]}, "structure": {"cell": {"a": 10.56, "b": 3.683, "c": 11.565, "beta": 116.24}, "sites": [["Bi", "2e", 0.0995, 0.25, 0.372], ["Ga", "2e", 0.6623, 0.25, 0.9211], ["Ir", "2e", 0.2516, 0.25, 0.7526], ["Ir", "2e", 0.4572, 0.25, 0.3532], ["S", "2e", 0.0499, 0.25, 0.7963], ["S", "2e", 0.2537, 0.25, 0.1446], ["S", "2e", 0.4587, 0.25, 0.7228], ["S", "2e", 0.6322, 0.25, 0.5699], ["S", "2e", 0.6399, 0.25, 0.107], ["S", "2e", 0.8554, 0.25, 0.3917]], "relaxed_in": "r²SCAN", "starting_structure": "a calculated one from the Open Quantum Materials Database"}, "ground_state": {"method": "r²SCAN", "program": "our DFT code", "energy_above_hull_meV_per_atom": 28, "magnetic_order": "none"}, "notes_on_the_results": {"notes": ["Charges from +2 to −4 were calculated, in a supercell of 60 atoms whose images lie 10.6 Å apart. There, at one mean-value k-point, away from Γ, VASP relaxed 22 defect structures with PBEsol, and then, with r²SCAN, the best at each charge that the defect held. A relaxation stops, often at its first step in the second functional, once it is predicted to gain under 4 meV more in the first or 8 meV in the second, and that gain is counted. One that runs out of steps may have up to 50 meV left. The size correction (after Kumagai and Oba) uses a static permittivity of 13 to 26 by axis. Of three sites it is on the one that is lowest at a charge of +2, by 1.07 and 1.74 eV in PBEsol. Its other charges were started only there, and on another site its levels may differ. Of the six sites that S has, only three were calculated.", "VASP then ran HSE06 on five of the defect's structures and on the perfect cell, with the atoms held. Those are the states that were stable in r²SCAN or might become so, and the hybrid hasn't tested any other charge. The valence-band top is the perfect cell's highest level, moved by r²SCAN's step from its k-point to the true top, and the gap of 1.6 eV is HSE06's by our DFT code. These values leave out spin–orbit coupling, which narrows the ground state's gap by 0.07 eV.", "The study in r²SCAN has these doubts. A charge more negative than −2 would be unusual for this defect, and isn't counted. Its last electrons may be trapped on the host's atoms beside it. The charge +1 would be stable if its energy weren't taken to move with the valence-band top from r²SCAN to HSE06. In our runs HSE06 gave about two thirds of such defects a positive charge, so any level near that band may be wrong, and +1 may be stable. Whether a charge more negative than −2 is stable isn't known, since that turns on an energy that this method can't give. The hybrid ran only on its structures, so a level beside a charge of −3 isn't settled here either.", "As the Fermi level rises through the gap, the defect's charge goes from +1 to 0, then −2. (+1/0) lies 0.09 eV above the valence-band top and 1.55 eV below the conduction-band bottom. (0/−2) lies 0.89 eV above the valence-band top and 0.75 eV below the conduction-band bottom. It takes more than one electron at once (negative U), and there the charge −1 lies 0.19 eV higher.", "Counting from the valence-band top, the study from r²SCAN's energies, in the same gap, has (0/−2) at 0.90 eV; (−2/−3) at 1.64 eV. Not all of that study's levels are settled.", "At a charge of +1, with one unpaired electron and 41% of the atoms' spin on one Ir and one Bi, one Bi atom nearby moves 1.0 Å towards the site, and then has 2 S at 2.59 to 2.69 Å and 1 Ir at 2.93 Å. At a charge of 0, one Bi atom nearby moves 1.0 Å towards the site, and then has 2 S at 2.59 to 2.70 Å and 1 Ir at 2.91 Å. At a charge of −2, one Bi atom nearby moves 2.2 Å, into the empty site, and then has 1 Ir at 2.75 Å, 2 S at 2.90 to 2.99 Å and 1 Bi at 3.04 Å.", "At a charge of −2 it has in effect become Bi on S's site beside a vacancy of Bi. No barrier to that change was calculated, so a plain vacancy may persist, with other levels. Only the nearest neighbours are listed, so longer bonds may be left out.", "The level (+1/0) lies so near the valence-band top that the charge +1 may not be stable.", "The remaining notes are on the crystal's structure and ground state.", "Spin–orbit coupling narrows the gap in r²SCAN little, if at all. In our tests on such compounds of Pb, Bi or Po, that gap was typically 20 to 30% narrower than HSE06's, which may itself be too wide."]}, "run_times": {"this_property": ["Our DFT code, r²SCAN single point (20 atoms, 24 k-points): 22 s on 4 vCPUs (AMD EPYC).", "Our DFT code, r²SCAN single point (20 atoms, 100 k-points): 16 s on 16 vCPUs (AMD EPYC).", "Our DFT code, HSE06 single point with band energies (20 atoms, 48 k-points, bands at 4 k-points): 3.1 min on 32 vCPUs (AMD EPYC).", "Our DFT code, r²SCAN single point with band energies (20 atoms, 70 k-points, bands at 4 k-points): 10 s on 16 vCPUs (AMD EPYC).", "Our DFT code, r²SCAN DFPT Γ-point phonons, permittivity and Born charges with their ground state (20 atoms, 70 k-points, further k-points of its own for the field's response): 3.5 min on 16 vCPUs (AMD EPYC).", "pydefect, finite-size charge corrections, 27 runs: 2 to 3 s each on 4 vCPUs, summing to 70 s.", "Its runs, timed or not, include those on the perfect crystal, and the semilocal search for the defect's structures."]}}